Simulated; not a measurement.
{"formula": "C4H12AlLi", "space_group": "P2_1/c", "property": "band gap", "method": {"name": "HSE06, without phonons or spin–orbit coupling, but for the values that name the coupling", "program": "dft", "known_error": "In our tests on crystals other than halides to which it gave 4 to 6 eV, HSE06 missed 14 measured band gaps by 0.4 eV on average, nearly always too narrow, and 28 edges of absorption by as much, either way."}, "structure": {"cell": {"a": 6.199, "b": 11.378, "c": 10.474, "beta": 117.81}, "sites": [["Li", "4e", 0.1671, 0.0651, 0.2731], ["Al", "4e", 0.2045, 0.6929, 0.254], ["C", "4e", 0.0949, 0.1558, 0.4363], ["C", "4e", 0.201, 0.6027, 0.4203], ["C", "4e", 0.1968, 0.6337, 0.7848], ["C", "4e", 0.5048, 0.6429, 0.241], ["H", "4e", 0.0306, 0.6096, 0.791], ["H", "4e", 0.0481, 0.6082, 0.4457], ["H", "4e", 0.0422, 0.1931, 0.5142], ["H", "4e", 0.1425, 0.0642, 0.4724], ["H", "4e", 0.1974, 0.5927, 0.6903], ["H", "4e", 0.2498, 0.5096, 0.4248], ["H", "4e", 0.2648, 0.2014, 0.4583], ["H", "4e", 0.3528, 0.6434, 0.5144], ["H", "4e", 0.3578, 0.6052, 0.883], ["H", "4e", 0.3882, 0.0858, 0.1664], ["H", "4e", 0.4478, 0.5935, 0.1403], ["H", "4e", 0.6149, 0.7189, 0.243]], "relaxed_in": "r²SCAN+rVV10", "starting_structure": "a calculated one from the Materials Project"}, "values": {"band_gap_eV": 5.85, "gap_type": "direct", "valence_top_at": "Γ", "conduction_bottom_at": "Γ", "least_direct_gap_eV": 5.85, "band_gap_with_spin_orbit_eV": 5.85}, "ground_state": {"method": "r²SCAN+rVV10", "program": "dft", "energy_above_hull_meV_per_atom": 45, "band_gap_eV": 4.9, "magnetic_order": "none"}, "notes_on_the_results": {"notes": ["Spin–orbit coupling doesn't change the gap in r²SCAN on this structure, and so is taken not to change HSE06's."]}, "run_times": {"this_property": ["HSE06 single point with band energies (72 atoms, 12 k-points, bands at 6 k-points): 30 s on 32 vCPUs (Intel Xeon).", "r²SCAN single point, 2 runs (72 atoms): 7 s (20 k-points) and 33 s (60 k-points) on 16 vCPUs (Intel Xeon).", "r²SCAN single point with band energies, 2 runs (72 atoms, 20 k-points): 12 s (bands at 5 k-points) and 44 s (bands at 63 k-points) on 16 vCPUs (Intel Xeon).", "r²SCAN+SOC single point with band energies (72 atoms, 20 k-points, with a search for the band edges over many further k-points): 58 s on 16 vCPUs (Intel Xeon).", "Together these used 57 vCPU-minutes.", "Of these, the runs added for a study of the band edges with spin–orbit coupling (methods run: r²SCAN, r²SCAN+SOC) used 41 vCPU-minutes.", "A calculation may also rest on runs that weren't added for it."]}}